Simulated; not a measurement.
{"formula": "MgAs2", "space_group": "I4_122", "property": "effective masses", "method": {"name": "r²SCAN without spin–orbit coupling or phonons, as the bare bands' conductivity masses, averaged over each edge's carriers at 300 K", "program": "The DFT code and BoltzTraP2 26.3.1", "known_error": "In our tests against HSE06 with spin–orbit coupling, r²SCAN's mean masses were 8% off for the electrons of 12 semiconductors and 13% off for the holes of nine, which were mostly too light."}, "notes": ["A carrier's mass is the harmonic mean over directions.", "The distance to the next band is the least at one k-point, among the states within 0.1 eV of the edge.", "Coordinates of k are in the reciprocal axes of the conventional cell.", "The remaining notes are on the crystal's structure and ground state.", "The gap in r²SCAN is typically 20 to 30% too narrow, by our tests."], "caution": "The crystal's structure or ground state is in some doubt; see the notes after the results.", "values": {"electron_mass_mₑ": 0.18, "electron_masses_by_direction_mₑ": {"in the ab plane": 0.22, "along c": 0.13}, "electron_density_of_states_mass_mₑ": 0.18, "effective_density_of_conduction_states_at_300_K_per_cm3": 1.8e+18, "conduction_bottom_at": "zone-boundary point k = (1, 0, 0)", "distance_to_the_next_conduction_band_eV": 0.38, "hole_mass_mₑ": 0.42, "hole_masses_by_direction_mₑ": {"in the ab plane": 0.74, "along c": 0.22}, "hole_density_of_states_mass_mₑ": 0.44, "effective_density_of_valence_states_at_300_K_per_cm3": 7.4e+18, "valence_top_at": "zone-boundary point k = (1, 0, 0)", "distance_to_the_next_valence_band_eV": 0.6}, "structure": {"cell": {"a": 7.945, "c": 4.602}, "sites": [["Mg", "4a", 0, 0, 0], ["As", "8f", 0.4432, 0.25, 0.125]], "relaxed_in": "r²SCAN", "starting_structure": "a calculated one from the Alexandria database"}, "ground_state": {"method": "r²SCAN", "program": "dft", "energy_above_hull_meV_per_atom": 46, "magnetic_order": "none"}, "notes_on_the_results": {"notes": ["The remaining notes are on the crystal's structure and ground state.", "Only estimates put some other structures of this formula higher, so one may still be lower. They rest on stored DFT results in the DFT code's r²SCAN+rVV10, shifted by a fit to the scale of the DFT code's r²SCAN. Only the shift depends on structures that a learned potential relaxed."]}, "run_times": {"this_property": ["r²SCAN single point with band energies, 4 runs (6 atoms, 81 k-points): from 9 s (bands at 46 k-points) to 17 s (bands at 133 k-points) on 4 vCPUs (AMD EPYC), summing to 46 s.", "r²SCAN single point with band energies, 2 runs (6 atoms, 81 k-points, bands at 320 k-points): 6 to 10 s each on 16 vCPUs.", "BoltzTraP2, band interpolation and Boltzmann transport (6 atoms, 4 bands, 307 irreducible k-points): 11 s on 4 vCPUs (AMD EPYC).", "Together these used 8.1 vCPU-minutes."]}}